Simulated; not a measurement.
{"property": "core-level binding energies and their shifts (XPS)", "surface": "bare Mo(110)", "species": "AlH3(NMe3) (trihydrido(trimethylamine)aluminium), adsorbed whole. Its Al is bonded to 3 Mo of the surface; 3 of its H are each bonded to 1 Mo of the surface.", "structure_from": "r²SCAN+rVV10 in our DFT code relaxed it, after a search with a learned potential. It's the lowest structure found in which the adsorbate stays whole, but the search also met a lower product of a reaction. In that functional it lies at -3.95 eV from the clean slab and the free adsorbate.", "series": ["Core levels after adsorption of compounds of Al on bare Mo(110), changing the ligands", "Core levels after adsorption of AlH3(NMe3) on the close-packed faces of bare metals, changing the metal", "Core levels after adsorption of AlH3(NMe3) on the metals, nitrides and oxides that meet in selective deposition, changing the surface"], "slab": "The slab was cut from the bulk crystal, with 4 atomic layers. The lowest 2 are held at the bulk's places. Here its cell has 64 Mo, Al, 12 H, 3 C and N in all, on 1.12 nm², which makes 0.89 of the added species per nm².", "definition": "A binding energy is the energy that takes one electron out of that atom's core shell, with the other electrons relaxed and the nuclei held, as in the main line of an X-ray photoelectron spectrum (XPS). It counts from the Fermi level. For a shift from a gas, the clean face's work function is added. A shift is this line less the other, so that a positive one is a higher binding energy. Its initial-state part is the change in the depth of the shell's Kohn–Sham level without a hole, and its final-state part is the rest, which is negative where the hole is better screened. Satellites, multiplets and vibrations are left out.", "method": "Plane-wave PAW DFT in VASP 6.6.1, in r²SCAN, RPBE and PBEsol, all on that one structure, with a cutoff of 450 eV, real-space projectors, Gaussian smearing of 0.15 eV, a Γ-centred 3×3 mesh, and the Coulomb kernel cut off across the vacuum. The PAW files are Mo_sv, Al_GW, H, C and N_GW. Each energy is the difference of two self-consistent total energies, with and without the hole (ΔSCF). The hole is spherical and has no spin, and the rest of the core is frozen. The runs have no spin. The electron goes to the Fermi level. Our own classical correction, for a charge and its mirror image with the calculated dipole, takes out the repulsion of the hole's periodic images. Charges are Bader's, from critic2, and count the hole's own. They're only a rough guide to a shift, since a hole makes its atom's basin swell, and the border between two atoms of one element moves easily. So a species' gain of Bader electrons overstates what the hole draws from the slab, most of all where its atom is bonded to the surface. A bond here is a distance within about 0.4 Å of the sum of two covalent radii.", "scale": "The calculation gives only differences, so each functional is made to match one measured line of each element, which no shift depends on: Al 2p3/2 at 72.7 eV from the Fermi level in aluminium (as given by Preobrajenski et al., 2021); N 1s at 405.52 eV in NH3 gas (as given by Jana and Herbert, 2023); C 1s at 290.84 eV in CH4 gas (as given by Wang and Chong, 2025); Mo 3d5/2 at 227.9 eV from the Fermi level in molybdenum (as given by the X-Ray Data Booklet).", "known_errors": "Our lab check was on faces of metals, clean and with atoms or small molecules. r²SCAN missed 19 measured shifts of the substrate's own top atoms by 0.07 eV on average, or 20% of their mean size (RPBE by 0.06 eV and PBEsol by 0.06 eV), and by 0.1 at most, and had the right sign in 15 of the 15 of 0.2 eV or more. It missed 34 binding energies by 0.20 eV on average, or 0.05% (RPBE by 0.26 eV and PBEsol by 0.27 eV), and by 0.7 at most. In a change of those from one species or surface to another it missed by 0.29 eV, or 23% of the changes' mean size. That met our own marks. It had no case like this one, with such a species on this sort of substrate, so these values' errors may be larger. The scale of Al is set in a metallic crystal, and carries over to other materials less well. On such scales r²SCAN's binding energies of gases were off from measurements by -0.1 to +0.1 eV for Sn, -1.2 to -0.3 eV for Ti, -1.1 to -0.3 eV for Cr, +0.3 to +0.4 eV for Fe and +0.2 to +0.9 eV for Co (at most 0.3%), and no other element was tested. A distance between such a line and another element's has that error too, and shifts between like compounds should be surer. On the molecules by which we chose the PAW files, r²SCAN's shifts differed on average from those of all-electron PySCF, whose whole core relaxes, by 0.15 eV for Al (6%; 6 molecules; 0.09 eV in the final-state part alone), 0.04 eV for N (1%; 8 molecules; 0.02 eV in the final-state part alone), 0.05 eV for C (1%; 10 molecules; 0.03 eV in the final-state part alone) and 0.17 eV for Mo (3%; 4 molecules; 0.04 eV in the final-state part alone). In tests on Al, Cu or Ru, a line moved by 0.02 eV on average and 0.07 at most with the holes twice as far apart, at the same coverage (6 holes, in PBEsol); by 0.01 eV on average and 0.02 at most with a finer k-mesh (6 holes, in PBEsol); by 0.04 eV on average and 0.14 at most with a cutoff of 600 eV and exact projectors (6 holes, in r²SCAN). At the top of a tall species the holes' distance moved one by 0.11 eV. No thicker slab of a metal was tested. No shift of a surface species from a free molecule was checked against measurements, and such a one also has the error of the face's vacuum level. The lines are for this coverage, and include the field of the species in the other cells. In three PBEsol tests outside metals, a quarter of the coverage moved a line by 0.14 to 0.37 eV, or 14 to 27% of the species' change to the vacuum level. A line also depends on its structure: bonds 0.02 Å shorter moved one molecule's Hf 4f by 0.22 eV.", "substrate": {"about": "Its own lines are of a hole in a supercell of 64 atoms of the bulk crystal, at the slab's calculated lattice. The scales' crystals have lattices of their own, so even a pure metal's line can differ a little from the one that sets its scale.", "binding_energy_eV": {"Mo 3d5/2": {"r²SCAN": 227.9, "RPBE": 227.9, "PBEsol": 227.9}}, "clean_face's_work_function_eV": {"r²SCAN": 4.63, "RPBE": 4.45, "PBEsol": 4.74}, "work_function_with_the_species_in_r²SCAN_eV": 2.73}, "lines": [{"line": "Al 2p3/2", "atom": "Al1", "which_is": "Al in AlH3(NMe3), bonded to 3 H and N, and to 3 Mo of the surface", "atoms_like_it_with_itself": 1, "bond_lengths_ang": {"H": [1.78, 1.78, 1.79], "N": [1.99], "surface Mo": [2.58, 2.58, 2.63]}, "height_over_the_clean_face's_outermost_heavy_atom_ang": 2.0, "binding_energy_eV": {"r²SCAN": 73.21, "RPBE": 73.25, "PBEsol": 73.15}, "shifts": [{"from": "free AlH3(NMe3)'s Al bonded to 3 H and N", "eV": {"r²SCAN": -0.64, "RPBE": -0.76, "PBEsol": -0.54}, "initial-state_part_in_r²SCAN_eV": 2.34, "final-state_part_in_r²SCAN_eV": -2.98}], "in_r²SCAN": {"bader_charge_without_and_with_the_hole_e": [1.96, 1.21], "species'_gain_of_bader_electrons_with_the_hole": 1.27, "correction_for_the_hole's_images_already_included_eV": -0.01}}, {"line": "N 1s", "atom": "N2", "which_is": "N in AlH3(NMe3), bonded to 3 C and Al", "atoms_like_it_with_itself": 1, "bond_lengths_ang": {"C": [1.48, 1.48, 1.48], "Al": [1.99]}, "height_over_the_clean_face's_outermost_heavy_atom_ang": 4.0, "doubt": "With a hole in every cell the work function is under 2 eV, so the species probably draws too many electrons. In one such test, putting the holes twice as far apart cut those by 30%, and the line by 0.11 eV.", "binding_energy_eV": {"r²SCAN": 402.11, "RPBE": 402.12, "PBEsol": 402.13}, "shifts": [{"from": "free AlH3(NMe3)'s N bonded to 3 C and Al", "eV": {"r²SCAN": 0.18, "RPBE": 0.04, "PBEsol": 0.17}, "initial-state_part_in_r²SCAN_eV": 1.83, "final-state_part_in_r²SCAN_eV": -1.65}], "in_r²SCAN": {"bader_charge_without_and_with_the_hole_e": [-1.3, -1.21], "species'_gain_of_bader_electrons_with_the_hole": 0.63, "correction_for_the_hole's_images_already_included_eV": -0.12}}, {"line": "C 1s", "atom": "C3", "which_is": "C in AlH3(NMe3), bonded to 3 H and N", "atoms_like_it_with_itself": 3, "bond_lengths_ang": {"H": [1.09, 1.09, 1.09], "N": [1.48]}, "height_over_the_clean_face's_outermost_heavy_atom_ang": 4.5, "doubt": "With a hole in every cell the work function is under 2 eV, so the species probably draws too many electrons. In one such test, putting the holes twice as far apart cut those by 30%, and the line by 0.11 eV. The hole draws much of an electron from the slab, although it lies over 4 Å above the surface. That state may be weak in a spectrum, whose main line would then lie higher.", "binding_energy_eV": {"r²SCAN": 287.57, "RPBE": 287.45, "PBEsol": 287.39}, "shifts": [{"from": "free AlH3(NMe3)'s C bonded to 3 H and N", "eV": {"r²SCAN": 0.06, "RPBE": -0.17, "PBEsol": 0.02}, "initial-state_part_in_r²SCAN_eV": 1.57, "final-state_part_in_r²SCAN_eV": -1.51}], "in_r²SCAN": {"bader_charge_without_and_with_the_hole_e": [0.29, -0.84], "species'_gain_of_bader_electrons_with_the_hole": 0.71, "correction_for_the_hole's_images_already_included_eV": -0.04}}, {"line": "Mo 3d5/2", "atom": "Mo4", "which_is": "surface Mo bonded to H and 10 Mo, and to Al of the species", "atoms_like_it_with_itself": 3, "bond_lengths_ang": {"H": [1.84], "Mo": "2.69 to 3.23", "species Al": [2.58]}, "height_over_the_clean_face's_outermost_heavy_atom_ang": 0.0, "binding_energy_eV": {"r²SCAN": 227.63, "RPBE": 227.63, "PBEsol": 227.61}, "shifts": [{"from": "the substrate's own line", "eV": {"r²SCAN": -0.27, "RPBE": -0.27, "PBEsol": -0.28}, "initial-state_part_in_r²SCAN_eV": -0.21, "final-state_part_in_r²SCAN_eV": -0.06}], "in_r²SCAN": {"bader_charge_without_and_with_the_hole_e": [0.0, -0.49], "correction_for_the_hole's_images_already_included_eV": 0.0}}], "agreement_of_the_functionals": {"shifts_whose_sign_they_agree_on": 2, "shifts_whose_sign_they_disagree_on": 0, "other_shifts_within_0.1_eV_of_zero_in_one_or_more": 2, "their_mean_span": "0.15 eV, or 52% of the shifts' mean size"}, "clean_face's_top_atoms'_binding_energies_in_r²SCAN_eV": ["Mo bonded to 10 Mo, 0.0 Å deep: 227.71", "Mo bonded to 14 Mo, 2.1 Å deep: 228.03"], "structure": {"about": "In Å, with z along the outward normal. The atoms with lines are numbered, and the rest of the species and the slab's nearest atoms follow.", "cell_ang": [[10.891, 0.0, 0.0], [-3.63, 10.268, 0.0], [0.0, 0.0, 23.0]], "atoms": ["Al1 0.00 0.00 0.00", "N2 -0.12 0.08 1.99", "C3 -0.30 -1.28 2.53", "Mo4 -1.39 -0.99 -1.93", "H -1.41 -1.08 -0.10", "H 1.46 -1.04 -0.05", "H 0.55 1.69 -0.10", "C 1.12 0.68 2.53", "C -1.28 0.93 2.34", "H 1.97 0.07 2.23", "H 1.25 1.68 2.13", "H 1.06 0.72 3.62", "H 0.55 -1.90 2.23", "H -0.35 -1.24 3.62", "H -1.21 -1.71 2.13", "H -1.38 0.99 3.43", "H -1.15 1.93 1.92", "H -2.19 0.49 1.92", "Mo 0.48 1.64 -1.93", "Mo 1.48 -1.04 -1.91", "Mo -2.26 -2.28 -4.13", "Mo -4.09 -0.97 -1.97", "Mo -0.42 0.29 -4.13", "Mo -2.27 1.61 -1.98", "Mo -0.42 -3.57 -1.99", "Mo -3.15 0.30 -4.11", "Mo -3.16 -3.56 -1.99", "Mo 0.47 -2.27 -4.11", "Mo 3.18 -6.08 -1.97", "Mo -7.67 1.59 -1.99", "Mo 2.31 -3.58 -1.96", "Mo -6.75 -0.99 -1.96", "Mo -8.59 4.16 -1.99"]}, "run_times": ["the ground state of a slab in VASP, in PBEsol and then RPBE and then r²SCAN (81 atoms): 2,102 s on 16 vCPUs (AMD EPYC).", "a core hole of a slab in VASP, in PBEsol and then RPBE and then r²SCAN, 4 runs (81 atoms): 2,471 to 5,313 s each on 16 vCPUs (AMD EPYC, Intel Xeon)."]}